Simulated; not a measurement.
{"formula": "Ba2Ru2Ge2C", "space_group": "C2/m", "property": "optical response and colour of a metal", "method": {"name": "r²SCAN", "program": "dft", "known_error": "In our tests on 21 metals, its reflectance near 633 nm missed the measured one by 4 percentage points in the median, but by 19 to 28 in copper, TiN and AuAl₂, and in an earlier test by 38 in VN."}, "notes": ["The spectrum is that of independent particles, without local fields or spin–orbit coupling. The free electrons' damping isn't calculated, but taken as 0.1 eV. The transitions between bands are smeared by 0.1 eV, and their lifetimes, which would smooth peaks and dips, are left out.", "A reflectance is a flat surface's at normal incidence, and the colour is that of its mirror reflection in daylight. They and ε are means over polarisations. The film is free-standing and has that mean ε, and the sunlight is AM1.5G. The sphere is far smaller than the wavelength, and a value for a range is a mean over photon energy.", "The lowest plasmon is taken as the first energy at which ε₁ rises through zero with an ε₂ under 2, or under 5 if that zero is sharp. The strongest peak of energy loss can lie far higher. Over 8 eV ε₁ often grazes zero, so the plasmon can be many eV wide, and another zero could have counted. Its energy hasn't been tested against measurement."], "values": {"unscreened_plasma_energy_of_free_electrons_eV": 3.19, "least_unscreened_plasma_energy_over_polarisations_eV": 2.04, "polarisation_of_plasmon_and_onset": "in the direction in which the crystal conducts best", "lowest_plasmon_eV": 11.51, "interband_onset_eV": null, "reflectance_percent": {"450 nm": 40, "550 nm": 38, "633 nm": 38, "650 nm": 38}, "permittivity_at_633_nm": {"ε1": 4.4, "ε2": 12}, "interband_ε2": {"0.5 eV": 15, "0.75 eV": 19, "1 eV": 18, "1.25 eV": 13, "1.5 eV": 13, "2 eV": 11, "3 eV": 8.8, "5 eV": 6.0}, "colour_CIELAB": {"L*": 68, "a*": 0, "b*": -1, "C*": 1}, "sunlight_absorbed_by_an_opaque_piece_percent": 57, "daylight_through_a_10_nm_film_percent": 38, "width_of_hyperbolic_range_eV": 0.0, "absorption_of_a_small_sphere_in_water_um2_per_um3": {"400 to 700 nm": 15, "700 to 1350 nm": 8.5}, "mean_interband_ε2_from_800_to_2500_nm": 16}, "structure": {"cell": {"a": 11.685, "b": 4.265, "c": 7.864, "beta": 124.65}, "sites": [["Ba", "4i", 0.4413, 0, 0.6838], ["Ru", "4i", 0.1797, 0, 0.0647], ["Ge", "4i", 0.2045, 0, 0.7737], ["C", "2a", 0, 0, 0]], "relaxed_in": "r²SCAN", "starting_structure": "a calculated one from the Alexandria database"}, "ground_state": {"method": "r²SCAN", "program": "dft", "energy_above_hull_meV_per_atom": 0, "magnetic_order": "none"}, "notes_on_the_results": {"notes": ["The free electrons' plasma energy is 3.19 eV (4.0 along b, 3.1 at 21° from a and 2.0 at 13° from c). The plasmon is given for light polarised in the direction in which the crystal conducts best. That polarisation's ε₁ first rises through zero at 0.94 eV, but with an ε₂ of 20 that is too damped to count as a plasmon. The lowest zero that is sharp, or has little loss, is the plasmon at 11.51 eV.", "Up to 8 eV, the mean ε₂ of the transitions between bands has a local peak of 18 at 0.8 eV. For light polarised in the direction in which the crystal conducts best, the ε₂ of the transitions between bands is already over 1 at 0.3 eV, the lowest energy that is looked at, so no onset is given. A clear window, in which it stays under 1 just above the plasmon, is looked for only where the plasmon lies under 5 eV.", "At 633 nm, by axis, ε is 3.1 + 13i along b, 4.3 + 8.0i at 62° from a and 5.7 + 14i at 27° from c. Depending on the polarisation, the reflectance runs from 23 to 48%, a contrast of 25 points.", "The absorption of a small sphere of it in water has no strong, clear peak between 0.5 and 5 eV, but rises to 63 μm² per μm³ by 5 eV. The sphere's plasmon needs ε₁ near −3.5 and a small ε₂.", "From 3.55 eV to 5.21 eV, ε₁ is negative for one polarisation and positive for another, and that is the widest of several such stretches. But to count as hyperbolic it has to be larger in size than ε₂ in both, and no such range is 0.05 eV wide. Within that stretch it comes nearest at 4.16 eV, where ε is −2.9 + 8.2i at 11° from a and 3.5 + 7.9i at 24° from c."]}, "run_times": {"this_property": ["r²SCAN single point with independent-particle optics (7 atoms, 400 k-points, 200-point k-mesh for the optics, 109 bands, k·p interpolation between the k-points): 99 s on 4 vCPUs (AMD EPYC)."]}}